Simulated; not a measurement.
{"formula": "CsRb2PdF5", "space_group": "P4/mbm", "property": "band gap", "method": {"name": "HSE06, without phonons or spin–orbit coupling, but for the values that name the coupling", "program": "dft", "known_error": "We have no test on such crystals, and in our tests on nine compounds of Pd, Pt or Ir without moments, none an oxide, fluoride or chloride, HSE06 missed the measured gap by 0.3 eV on average, either way."}, "notes": ["If this gap lies between the filled and the empty d levels of Pd, excitations within that shell can absorb light far below it.", "The change that spin–orbit coupling makes to the gap is from HSE06 made self-consistent with it."], "structure": {"cell": {"a": 7.552, "c": 6.399}, "sites": [["Cs", "2a", 0, 0, 0], ["Rb", "4h", 0.1749, 0.6749, 0.5], ["Pd", "2d", 0, 0.5, 0], ["F", "2b", 0, 0, 0.5], ["F", "8k", 0.3697, 0.8697, 0.2163]], "relaxed_in": "r²SCAN", "starting_structure": "a calculated one from the Materials Project"}, "values": {"band_gap_eV": 4.7, "gap_type": "indirect, but nearly direct", "valence_top_at": "A", "conduction_bottom_at": "R", "least_direct_gap_eV": 4.72, "least_direct_gap_at": "A", "band_gap_with_spin_orbit_eV": 4.6, "least_direct_gap_with_spin_orbit_eV": 4.62}, "ground_state": {"method": "r²SCAN", "program": "dft", "energy_above_hull_meV_per_atom": 0, "band_gap_eV": 2.79, "magnetic_order": "none"}, "run_times": {"this_property": ["HSE06 single point with band energies, 2 runs (18 atoms): 27 s (3×3×3 k-mesh, bands at 7 k-points) and 30 s (36 k-points, bands at 6 k-points) on 16 vCPUs (AMD EPYC).", "r²SCAN+SOC single point with band energies (18 atoms, 3×3×3 k-mesh, with a search for the band edges over many further k-points): 19 s on 16 vCPUs (AMD EPYC).", "HSE06+SOC single point with band energies (18 atoms, 3×3×3 k-mesh, bands at 3 k-points): 3.2 min on 16 vCPUs (AMD EPYC).", "Together these used 71 vCPU-minutes."]}}